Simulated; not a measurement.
{"formula": "Na3AlH6", "space_group": "P2_1/c", "property": "electronic permittivity and Born charges", "method": {"name": "HSE06 perturbation theory, with the ions held, on the structure from r²SCAN", "program": "dft", "known_error": "In our tests of HSE06 on 19 crystals without moments, the electronic permittivity was typically 2% from the measured one, and at worst 35% too low."}, "notes": ["Those differ slightly, which adds to the error of any difference between the runs, and can by itself fail a check.", "The indices and the reflectance, at normal incidence, hold well below the gap and above the vibrations, and the polarisability is by Clausius and Mossotti's relation. A single permittivity is a mean over directions, and the single index and the reflectance follow from the mean electronic permittivity. The principal indices are listed lowest first, and the birefringence is their spread.", "Tensors have x along a and y in the plane of a and b, and a Born tensor is that of the atom at its site's listed position, with a row for each direction of the field. An element's sites are numbered in the structure's order.", "The structure's stability wasn't tested in HSE06.", "The remaining notes are on the crystal's structure and ground state.", "The gap in r²SCAN is typically 20 to 30% too narrow, by our tests."], "caution": "Some of these results are doubtful; see the notes after them.", "structure": {"cell": {"a": 5.312, "b": 5.503, "c": 9.297, "beta": 124.8}, "sites": [["Na", "2a", 0, 0, 0], ["Na", "4e", 0.2581, 0.0482, 0.7474], ["Al", "2d", 0.5, 0, 0.5], ["H", "4e", 0.1841, 0.045, 0.283], ["H", "4e", 0.2732, 0.6699, 0.0443], ["H", "4e", 0.3994, 0.2327, 0.0612]], "relaxed_in": "r²SCAN", "starting_structure": "a measured one, of the deuterated compound, from the Crystallography Open Database"}, "values": {"electronic_permittivity": 3.08, "refractive_index": 1.75, "principal_refractive_indices": [1.752, 1.753, 1.757], "birefringence": 0.005, "reflectance_below_the_gap": 0.075, "electronic_polarisability_Å3_per_formula_unit": 10.9, "electronic_permittivity_tensor": [[3.08, 0, -0.01], [0, 3.07, 0], [-0.01, 0, 3.08]], "born_charges_e": [{"site": "Na1", "mean": 1.04, "tensor": [[1.03, -0.02, 0.06], [0.05, 1.05, 0], [-0.05, 0.03, 1.04]]}, {"site": "Na2", "mean": 1.05, "tensor": [[1.06, 0, -0.02], [-0.02, 1.04, 0.05], [0.01, 0.06, 1.07]]}, {"site": "Al", "mean": 2.08, "tensor": [[2.07, -0.06, -0.05], [-0.02, 2.1, 0], [0.03, 0.04, 2.05]]}, {"site": "H1", "mean": -0.87, "tensor": [[-0.75, 0.03, -0.14], [0, -0.71, 0.08], [-0.15, 0.07, -1.14]]}, {"site": "H2", "mean": -0.87, "tensor": [[-1.04, 0.19, 0.06], [0.21, -0.84, -0.08], [0.05, -0.04, -0.74]]}, {"site": "H3", "mean": -0.88, "tensor": [[-0.81, -0.2, 0.1], [-0.19, -1.06, 0.11], [0.1, 0.12, -0.75]]}]}, "ground_state": {"method": "r²SCAN", "program": "dft", "energy_above_hull_meV_per_atom": 0, "magnetic_order": "none"}, "notes_on_the_results": {"notes": ["The field's k-mesh was a little too coarse. So HSE06's response is corrected by two thirds of the change that r²SCAN shows from that mesh to a converged one, since HSE06's electronic permittivity changed by about that share in our tests. Uncorrected, the mean electronic permittivity is 3.04."]}, "run_times": {"this_property": ["HSE06 single point (20 atoms, 12 k-points): 7 s on 16 vCPUs (AMD EPYC).", "HSE06 DFPT permittivity and Born charges with their ground state (20 atoms, 12 k-points): 4.2 min on 16 vCPUs (AMD EPYC).", "r²SCAN DFPT permittivity and Born charges with their ground state (20 atoms, 12 k-points): 19 s on 16 vCPUs (AMD EPYC).", "r²SCAN DFPT permittivity and Born charges with their ground state (20 atoms, 36 k-points, further k-points of its own for the field's response): 14 s on 16 vCPUs (AMD EPYC).", "Together these used 78 vCPU-minutes."]}}